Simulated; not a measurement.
{"formula": "Ac2PuN4", "space_group": "I4/mmm", "property": "electric field gradients and quadrupole couplings", "method": {"name": "r²SCAN", "program": "dft", "known_error": "In our tests on 74 crystals, none a known magnet or with a U, 83 quadrupole couplings lay typically 10% from the measured ones, but small ones can be far off, and in four salts with nearly degenerate d orbitals Fe's Mössbauer splittings were mostly 1.6 to 3 times too large."}, "notes": ["The gradients are for atoms at rest. Vzz is the tensor's principal value of largest size. A coupling is the size of eQVzz/h, for the isotope's tabulated quadrupole moment Q (Stone, IAEA, INDC(NDS)-0833, 2021). A site's number counts its element's sites in the structure's order.", "Spin–orbit coupling is left out, which can move the gradients at and beside Pu. In our tests it moved some heavy elements' by next to nothing, and Bi's in Bi₂Se₃ by over half.", "We haven't compared a gradient at Ac with measurement, so the known error doesn't cover it.", "The gradients are those of the magnetic state, whose order, uneven filling of the orbitals or slight distortion can give a site a gradient or an asymmetry that the structure's symmetry forbids. Where it makes a site's atoms differ, the largest is given. An NQR line leaves out the hyperfine field of that order, which would split it.", "The remaining notes are on the crystal's structure and ground state.", "A partly filled 5f shell has several states in r²SCAN, and a calculation can end in one that is up to 0.1 eV per atom above the lowest, with another gap and another ranking of the magnetic orders. In our tests, r²SCAN's volumes for metals with moments on plutonium ran from 6% too small to 10% too large.", "The ground state's moments on plutonium are the spins alone, without the orbital moments that spin–orbit coupling brings. The real moments on plutonium, and their order, may be quite different, and in many such metals they vanish.", "DFT can miss strong correlation in the 5f bands of plutonium, so the real states at the Fermi level may be quite different.", "r²SCAN can give a metal moments that are too large, or that the real one lacks, and can choose the wrong order."], "caution": "Some of these results are doubtful; see the notes after them.", "structure": {"cell": {"a": 4.246, "c": 13.356}, "sites": [["Ac", "4e", 0, 0, 0.3539], ["Pu", "2a", 0, 0, 0], ["N", "4c", 0, 0.5, 0], ["N", "4e", 0, 0, 0.1633]], "relaxed_in": "r²SCAN", "starting_structure": "a calculated one from the Alexandria database"}, "values": {"sites": {"Ac": {"Vzz_1e21_V_per_m2": -19.8, "asymmetry": 0.0}, "Pu": {"Vzz_1e21_V_per_m2": null}, "N1": {"Vzz_1e21_V_per_m2": 0.97, "asymmetry": 0.35, "Vzz_axis": "at right angles to c", "isotope": "14N", "quadrupole_coupling_size_MHz": 0.477, "highest_NQR_line_MHz": 0.4}, "N2": {"Vzz_1e21_V_per_m2": -1.22, "asymmetry": 0.0, "Vzz_axis": "along c (towards a neighbouring Pu)", "isotope": "14N", "quadrupole_coupling_size_MHz": 0.603, "highest_NQR_line_MHz": 0.452}}}, "ground_state": {"method": "r²SCAN", "program": "dft", "energy_above_hull_meV_per_atom": 4, "magnetic_order": "ferromagnetic"}, "notes_on_the_results": {"notes": ["In 10²¹ V/m², Vzz comes out as +4.91 (asymmetry 0.00) at Pu. That isn't given as a value, since the f shell may be partly filled, and this calculation can't be relied on for which of its orbitals are filled.", "By Löwdin's projections, N1's p orbital along the axis of Vzz holds 1.30 electrons, and the two across it 1.29 each on average; N2's p orbital along the axis of Vzz holds 1.30 electrons, and the two across it 1.33 each on average. These counts move charge from anions to cations, so they compare only between sites with like neighbours, and to about 0.03 electron. In our tests an imbalance of under 0.2 electron followed the gradient poorly.", "At Ac, a coarser mesh of k-points may change the gradient by up to a quarter, or by 0.04 × 10²¹ V/m² where it is small.", "The remaining notes are on the crystal's structure and ground state.", "Spin–orbit coupling takes the ground state's density of states at the Fermi level from 0.27 to 0.44 per eV per atom."]}, "run_times": {"this_property": ["r²SCAN single point with electric field gradients, 2 runs (7 atoms, spin-polarised): 13 s (1,728 k-points) and 20 s (3,200 k-points) on 16 vCPUs (AMD EPYC).", "r²SCAN single point (7 atoms, 800 k-points, spin-polarised): 26 s on 4 vCPUs (AMD EPYC).", "Together these used 11 vCPU-minutes."]}}